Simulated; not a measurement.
{"material": "amorphous SiO₂/largely crystalline HfO₂ with an oxide layer of 75% Sn and 25% Nb", "family": "dipole layers between amorphous silica and largely crystalline hafnia", "design": {"dopant": "Sn", "codopant": "Nb", "share": 25}, "added_cations_1e14_per_cm2": {"Nb": 1.81, "Sn": 5.44}, "method": "Learned potentials made this structure. NEP89 quenched the two films, and PET-MAD relaxed them, and then, with every mass set to 25 u, melted the middle of the stack at 5000 K, held it at 3200 K for 4.5 ps, cooled it to 1400 K in 9 ps and then to 100 K, and relaxed it. r²SCAN at 500 eV (PAW, Γ point, dipole correction) then relaxed it for up to 12 steps, towards 0.12 eV/Å. Atoms tagged 0 stayed where the potentials put them, and those tagged 2 moved as one body. The undoped stacks' and crystalline oxides' values were calculated beforehand in the DFT code, with the same PAW files. A threshold shift is the vacuum step of a blank, which is the same stack with a layer of HfO₂, less this stack's.", "check_against_measurements": "This method missed its check: for six elements, differences between mean shifts were 0.32 V off, where 0.25 was allowed and predicting no change gives 0.44. That supports a large change's direction, and not its size. The other quantities are unchecked. No measured shift was compared for Nb. No measured shift was compared for Sn.", "limits": "There is no silicon channel, gate metal or fixed charge, and the layer was put at the interface by hand. The potentials have no explicit long-range electrostatics. PET-MAD's energies favour large dipoles more than r²SCAN's do, so it probably exaggerates differences between layers. The slab's free faces can set its gap. The melt's height is fixed by an assumed volume for each oxide, which the added thickness mostly repeats.", "note": "This is one small glass. Its step scatters from glass to glass by 0.6 to 1.2 V, depending on the layer, so only the mean of many is a prediction. A state's shares are as the DFT code divides it among the atoms, and another division would give other shares.", "zero_of_the_shifts": "The blank only adds HfO₂ to HfO₂, which should shift nothing, yet its vacuum step lies 0.26 ± 0.05 V from that of the stack with no layer, for an unknown cause. So the zero of these shifts is unsure by about that much, and those from the blank were mostly more negative than the measured ones. This layer's mean shift is negative from the blank and positive from the stack with no layer, so the calculation doesn't show which way it moves a threshold.", "threshold_shift_of_all_cells_V": {"mean": -0.129, "standard_error": 0.076, "cells": 112, "mean_from_the_stack_with_no_layer": 0.129}, "r2SCAN": {"vacuum_step_hafnia_less_silica_eV": -3.12, "slab_gap_eV": 2.149, "highest_filled_state_shares": {"O": 0.95, "Si": 0.04, "Hf": 0.0, "Nb": 0.0, "Sn": 0.0}, "lowest_empty_state_shares": {"O": 0.55, "Si": 0.03, "Hf": 0.04, "Nb": 0.01, "Sn": 0.37}, "threshold_shift_V": 1.528, "largest_force_left_eV_per_angstrom": 0.099, "dopants": {"Nb": {"effective_coordination_number": 4.37, "oxygen_bond_angstrom": 1.937, "share_of_its_oxygens_on_Si": 0.08, "share_of_its_oxygens_on_Hf": 0.77}, "Sn": {"effective_coordination_number": 4.82, "oxygen_bond_angstrom": 2.023, "share_of_its_oxygens_on_Si": 0.41, "share_of_its_oxygens_on_Hf": 0.32}}, "Si_O_Si_bridges": 42, "oxygens_on_one_Si": 12, "O_O_bonds": 0}, "structure_from_the_learned_potentials": {"cell_angstrom": [10.5, 10.5, 29.0], "elements": "O O O Si O O Si O O Si Si Si O O Si Si O Si O Si O Si Si Si O O Si O Si O O O Si Si O O Si O O Si O O Si O O O O O O O O O O Si O Si Si O O Si O O O O O O O O Si O O O O O O O Hf Hf Hf Hf Hf Hf O Hf O Hf O O O O Hf O Hf O O O Hf O O Hf O O O O O O Hf Hf O O O O Hf Hf O O O O O O O O O O Hf O O O O O Hf Hf Hf Hf O Hf O Hf O O O O O Hf O O Nb O O Sn O O O O Sn O O Nb O O O O O Sn Sn Sn Sn O O", "tags": "1001000010000011101111011111001000101000010000101111001100011000011101012112222121111112122211222211221111112121212121112122212122112222121212211111111111111111111111111", "positions_angstrom": [[0.865, 0.221, 12.506], [1.394, 6.51, 7.334], [8.62, 4.161, 5.076], [0.416, 6.247, 10.747], [8.257, 10.079, 8.616], [5.277, 7.773, 5.548], [3.845, 8.242, 6.116], [9.301, 0.424, 6.514], [5.725, 8.82, 9.599], [4.896, 7.31, 8.826], [1.675, 0.043, 8.702], [8.517, 4.153, 8.204], [9.757, 8.275, 7.248], [2.667, 0.768, 7.665], [6.878, 2.129, 10.927], [6.9, 3.93, 16.108], [3.905, 4.219, 11.416], [6.628, 7.547, 6.402], [4.334, 6.396, 9.998], [2.337, 0.29, 11.865], [5.557, 2.258, 11.88], [7.195, 9.589, 9.9], [4.367, 3.67, 6.119], [4.644, 9.627, 13.699], [10.088, 9.798, 16.203], [9.949, 5.013, 11.168], [8.331, 4.828, 11.125], [0.498, 7.296, 11.974], [2.022, 5.938, 5.951], [6.277, 7.185, 7.969], [9.494, 1.66, 14.379], [3.202, 4.806, 5.984], [3.911, 0.792, 6.654], [8.727, 9.536, 7.165], [6.502, 2.656, 9.422], [3.847, 7.892, 7.72], [5.008, 1.501, 15.828], [3.892, 2.138, 5.696], [4.679, 3.568, 7.708], [0.535, 7.675, 8.054], [0.061, 2.708, 6.245], [7.438, 3.741, 17.71], [7.195, 4.681, 5.746], [7.486, 8.92, 6.334], [1.434, 8.998, 8.298], [0.747, 5.16, 5.234], [8.031, 8.608, 10.907], [3.81, 9.864, 5.873], [10.46, 7.047, 9.423], [8.08, 4.029, 15.06], [5.971, 9.22, 12.886], [2.914, 1.81, 12.073], [7.202, 4.192, 7.284], [10.064, 4.243, 5.896], [7.58, 5.964, 12.012], [3.322, 5.687, 11.13], [5.148, 2.332, 8.637], [7.341, 6.294, 5.685], [0.371, 0.977, 8.5], [4.076, 2.622, 11.32], [2.188, 0.002, 10.257], [2.702, 7.331, 5.362], [9.688, 4.899, 7.347], [8.979, 2.593, 8.321], [5.714, 4.137, 5.268], [1.876, 5.593, 10.421], [4.004, 2.158, 9.765], [8.073, 4.947, 9.522], [9.943, 1.676, 7.369], [3.184, 6.452, 12.55], [5.21, 1.019, 7.65], [7.147, 0.543, 10.723], [10.045, 0.707, 23.924], [3.376, 9.792, 12.665], [3.592, 1.676, 16.761], [1.296, 3.1, 21.908], [3.049, 4.518, 22.389], [1.296, 1.855, 23.496], [8.302, 7.1, 23.499], [10.22, 5.589, 18.086], [6.548, 4.519, 22.388], [8.234, 2.793, 19.586], [2.658, 9.546, 16.464], [8.354, 7.865, 19.852], [6.607, 9.425, 20.224], [4.784, 2.844, 19.89], [6.341, 1.621, 19.605], [8.307, 8.349, 21.916], [6.656, 4.179, 20.229], [1.298, 5.628, 22.109], [10.049, 9.764, 22.402], [1.3, 8.35, 21.916], [1.258, 2.768, 19.838], [6.428, 6.951, 19.969], [10.052, 8.396, 23.878], [3.047, 8.398, 23.872], [8.297, 1.853, 23.494], [3.046, 3.15, 23.864], [9.809, 4.151, 19.78], [6.428, 5.477, 18.547], [10.046, 3.149, 23.869], [4.797, 0.38, 22.105], [10.495, 4.035, 16.642], [10.112, 9.446, 20.321], [3.118, 1.717, 19.628], [4.76, 9.753, 18.402], [4.799, 8.245, 19.777], [2.927, 0.104, 18.207], [4.799, 5.632, 22.101], [4.727, 0.571, 14.527], [6.545, 3.149, 23.86], [3.16, 6.948, 19.98], [3.046, 9.766, 22.398], [6.785, 10.452, 18.333], [3.052, 5.955, 23.917], [1.464, 4.211, 18.48], [8.3, 0.376, 22.11], [10.194, 6.877, 19.88], [2.981, 9.508, 20.198], [7.954, 3.243, 11.492], [3.047, 0.71, 23.92], [6.221, 5.445, 16.396], [1.295, 0.378, 22.111], [4.795, 3.106, 21.905], [6.547, 9.767, 22.397], [9.97, 7.131, 16.567], [6.549, 5.956, 23.916], [3.047, 4.236, 20.327], [8.303, 3.1, 21.908], [8.3, 5.629, 22.105], [10.05, 0.156, 18.616], [3.128, 5.455, 18.54], [4.796, 1.855, 23.49], [4.8, 7.102, 23.495], [10.048, 5.954, 23.921], [10.049, 4.515, 22.393], [8.541, 9.231, 18.392], [1.299, 7.101, 23.5], [4.769, 4.223, 18.468], [6.55, 8.398, 23.869], [4.379, 8.39, 14.775], [4.798, 8.354, 21.913], [6.545, 0.709, 23.918], [1.362, 8.03, 19.865], [7.204, 7.227, 14.625], [1.183, 9.344, 18.328], [1.328, 8.259, 16.317], [5.66, 2.991, 15.602], [8.425, 1.275, 18.203], [10.316, 10.389, 14.105], [0.213, 5.187, 13.92], [4.765, 6.894, 17.897], [8.754, 9.098, 13.904], [10.068, 1.637, 20.064], [7.463, 7.907, 12.655], [6.112, 0.796, 16.729], [1.507, 6.785, 18.026], [1.936, 3.093, 16.637], [1.483, 2.731, 14.95], [0.894, 8.594, 14.421], [3.021, 4.535, 16.584], [1.184, 1.526, 18.001], [6.821, 8.607, 16.836], [8.555, 8.342, 15.818], [9.986, 3.554, 14.71], [1.468, 6.693, 13.591], [5.56, 7.341, 15.909], [2.209, 6.846, 15.487], [8.297, 6.26, 18.416]]}, "structure_after_r2SCAN": {"cell_angstrom": [10.5, 10.5, 29.0], "elements": "O O O Si O O Si O O Si Si Si O O Si Si O Si O Si O Si Si Si O O Si O Si O O O Si Si O O Si O O Si O O Si O O O O O O O O O O Si O Si Si O O Si O O O O O O O O Si O O O O O O O Hf Hf Hf Hf Hf Hf O Hf O Hf O O O O Hf O Hf O O O Hf O O Hf O O O O O O Hf Hf O O O O Hf Hf O O O O O O O O O O Hf O O O O O Hf Hf Hf Hf O Hf O Hf O O O O O Hf O O Nb O O Sn O O O O Sn O O Nb O O O O O Sn Sn Sn Sn O O", "tags": "1001000010000011101111011111001000101000010000101111001100011000011101012112222121111112122211222211221111112121212121112122212122112222121212211111111111111111111111111", "positions_angstrom": [[0.972, 0.069, 12.454], [1.394, 6.51, 7.334], [8.62, 4.161, 5.076], [0.446, 6.084, 10.619], [8.257, 10.079, 8.616], [5.277, 7.773, 5.548], [3.845, 8.242, 6.116], [9.301, 0.424, 6.514], [5.709, 8.775, 9.619], [4.896, 7.31, 8.826], [1.675, 0.043, 8.702], [8.517, 4.153, 8.204], [9.757, 8.275, 7.248], [2.667, 0.768, 7.665], [6.921, 2.029, 10.901], [7.049, 3.585, 15.774], [3.91, 4.121, 11.422], [6.628, 7.547, 6.402], [4.389, 6.299, 9.939], [2.445, 0.151, 11.814], [5.626, 2.215, 11.877], [7.207, 9.521, 9.865], [4.367, 3.67, 6.119], [4.723, 9.301, 13.486], [10.241, 9.517, 16.049], [10.046, 4.782, 10.974], [8.428, 4.653, 11.066], [0.433, 7.064, 11.91], [2.022, 5.938, 5.951], [6.277, 7.185, 7.969], [9.52, 1.353, 14.248], [3.202, 4.806, 5.984], [3.911, 0.792, 6.654], [8.727, 9.536, 7.165], [6.517, 2.591, 9.424], [3.847, 7.892, 7.72], [5.169, 1.175, 15.553], [3.892, 2.138, 5.696], [4.679, 3.568, 7.708], [0.535, 7.675, 8.054], [0.061, 2.708, 6.245], [7.596, 3.344, 17.37], [7.195, 4.681, 5.746], [7.486, 8.92, 6.334], [1.434, 8.998, 8.298], [0.747, 5.16, 5.234], [8.111, 8.497, 10.777], [3.81, 9.864, 5.873], [10.459, 6.985, 9.39], [8.224, 3.778, 14.737], [6.035, 8.875, 12.677], [3.05, 1.639, 12.116], [7.202, 4.192, 7.284], [10.064, 4.243, 5.896], [7.75, 5.777, 12.009], [3.377, 5.579, 11.022], [5.148, 2.332, 8.637], [7.341, 6.294, 5.685], [0.371, 0.977, 8.5], [4.134, 2.532, 11.329], [2.244, -0.03, 10.22], [2.702, 7.331, 5.362], [9.688, 4.899, 7.347], [8.979, 2.593, 8.321], [5.714, 4.137, 5.268], [1.932, 5.498, 10.313], [4.023, 2.114, 9.773], [8.029, 4.906, 9.526], [9.943, 1.676, 7.369], [3.25, 6.385, 12.419], [5.21, 1.019, 7.65], [7.15, 0.439, 10.741], [10.216, 0.235, 23.586], [3.441, 9.538, 12.5], [3.769, 1.353, 16.501], [1.467, 2.628, 21.571], [3.22, 4.045, 22.052], [1.467, 1.383, 23.158], [8.473, 6.627, 23.162], [10.382, 5.2, 17.755], [6.719, 4.046, 22.051], [8.401, 2.367, 19.256], [2.791, 9.282, 16.144], [8.518, 7.434, 19.519], [6.787, 8.983, 19.891], [4.949, 2.426, 19.548], [6.511, 1.208, 19.308], [8.478, 7.877, 21.579], [6.821, 3.75, 19.899], [1.469, 5.156, 21.771], [10.22, 9.292, 22.064], [1.471, 7.877, 21.578], [1.406, 2.352, 19.496], [6.587, 6.521, 19.653], [10.223, 7.924, 23.541], [3.218, 7.926, 23.534], [8.468, 1.38, 23.156], [3.217, 2.678, 23.527], [9.998, 3.718, 19.471], [6.59, 5.062, 18.229], [10.218, 2.676, 23.532], [4.968, -0.093, 21.768], [10.626, 3.667, 16.354], [10.258, 9.001, 19.983], [3.285, 1.302, 19.325], [4.909, 9.367, 18.114], [4.957, 7.812, 19.442], [3.099, -0.281, 17.913], [4.97, 5.16, 21.763], [4.867, 0.24, 14.284], [6.716, 2.677, 23.522], [3.329, 6.515, 19.675], [3.217, 9.294, 22.061], [6.932, 10.041, 18.018], [3.223, 5.483, 23.58], [1.644, 3.798, 18.146], [8.471, -0.096, 21.772], [10.351, 6.444, 19.571], [3.146, 9.065, 19.888], [8.06, 3.085, 11.451], [3.218, 0.237, 23.583], [6.349, 5.076, 16.107], [1.466, -0.095, 21.774], [4.966, 2.633, 21.568], [6.718, 9.294, 22.06], [10.12, 6.809, 16.315], [6.72, 5.483, 23.579], [3.216, 3.804, 19.993], [8.474, 2.628, 21.57], [8.471, 5.156, 21.768], [10.216, -0.26, 18.276], [3.293, 5.045, 18.207], [4.967, 1.383, 23.152], [4.972, 6.63, 23.158], [10.219, 5.482, 23.584], [10.22, 4.043, 22.056], [8.72, 8.791, 18.035], [1.47, 6.628, 23.163], [4.932, 3.817, 18.14], [6.721, 7.925, 23.532], [4.486, 8.069, 14.577], [4.97, 7.882, 21.576], [6.716, 0.237, 23.581], [1.53, 7.584, 19.545], [7.372, 6.94, 14.458], [1.374, 8.935, 18.041], [1.476, 7.961, 16.079], [5.823, 2.643, 15.265], [8.579, 0.848, 17.903], [10.399, 10.126, 13.98], [0.429, 4.798, 13.658], [4.904, 6.503, 17.598], [8.827, 8.88, 13.805], [10.231, 1.211, 19.742], [7.62, 7.711, 12.496], [6.262, 0.472, 16.469], [1.667, 6.377, 17.738], [2.102, 2.706, 16.32], [1.568, 2.322, 14.666], [0.975, 8.314, 14.232], [3.166, 4.164, 16.232], [1.349, 1.13, 17.69], [6.887, 8.261, 16.63], [8.674, 8.032, 15.683], [10.103, 3.224, 14.427], [1.531, 6.417, 13.402], [5.69, 6.978, 15.627], [2.325, 6.536, 15.258], [8.457, 5.852, 18.091]]}, "run_times": ["melt and quench of 2 cells with the learned potential PET-MAD, 64 runs (169 atoms): 3,264 to 5,570 s each on 4 vCPUs (AMD EPYC, Intel Xeon).", "r²SCAN relaxation, 126 runs (169 atoms): 157 to 1,310 s each on 16 vCPUs (AMD EPYC, Intel Xeon).", "HSE06 single point, 3 runs (169 atoms): 434 to 859 s each on 16 vCPUs (AMD EPYC, Intel Xeon)."]}